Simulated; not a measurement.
{"formula": "Cu4SeS3", "space_group": "Pmn2_1", "property": "band gap", "method": {"name": "HSE06, without phonons or spin–orbit coupling", "program": "dft", "known_error": "In our tests HSE06 closed several narrow gaps, of up to 0.3 eV, and an optical one of 0.75 eV. A zero can also be false where the real crystal has a lower symmetry."}, "notes": ["The calculation keeps the crystal's symmetry, so it could miss a gap that needs orbitals or charges to order, or atoms to pair."], "structure": {"cell": {"a": 7.252, "b": 6.307, "c": 6.265}, "sites": [["Cu", "2a", 0, 0.1645, 0], ["Cu", "2a", 0, 0.8147, 0.4804], ["Cu", "4b", 0.239, 0.6594, 0.9803], ["Se", "2a", 0, 0.163, 0.6236], ["S", "2a", 0, 0.8316, 0.1252], ["S", "4b", 0.2494, 0.3343, 0.1241]], "relaxed_in": "r²SCAN", "starting_structure": "a calculated one from the Alexandria database"}, "values": {"band_gap_eV": 0.0}, "ground_state": {"method": "r²SCAN", "program": "dft", "energy_above_hull_meV_per_atom": 33, "band_gap_eV": 0.0, "magnetic_order": "none"}, "run_times": {"this_property": ["HSE06 single point with band energies (16 atoms, 54 k-points, bands at 11 k-points): 46 s on 16 vCPUs (AMD EPYC).", "HSE06 single point (16 atoms, 54 k-points): 39 s on 16 vCPUs (AMD EPYC).", "Together these used 23 vCPU-minutes."]}}